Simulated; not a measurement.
{"formula": "C38H32As2", "space_group": "C2", "property": "effective masses", "method": {"name": "r²SCAN+rVV10 without spin–orbit coupling or phonons, as the bare bands' conductivity masses, averaged over each edge's carriers at 300 K", "program": "The DFT code and BoltzTraP2 26.3.1"}, "notes": ["A carrier's mass is the harmonic mean over directions.", "The distance to the next band is the least at one k-point, among the states within 0.1 eV of the edge.", "A density-of-states mass gives the effective density of states at 300 K, and can lie under the conductivity mass where a band isn't parabolic.", "Values are capped at 50 mₑ. A heavier mass is only rough, and the interpolation's noise can make it far too light.", "Coordinates of k are in the reciprocal axes of the conventional cell.", "The remaining notes are on the crystal's structure and ground state.", "In a crystal of molecules, the gap in r²SCAN+rVV10 was typically 35 to 45% narrower than by G₀W₀ in our tests."], "structure": {"cell": {"a": 19.639, "b": 6.426, "c": 12.534, "beta": 110.82}, "sites": [["C", "4c", 0.0085, 0, 0.2085], ["C", "4c", 0.0376, 0.1852, 0.2641], ["C", "4c", 0.0495, 0.8751, 0.1635], ["C", "4c", 0.0402, 0.0348, 0.5301], ["C", "4c", 0.0743, 0.1689, 0.6223], ["C", "4c", 0.0822, 0.8956, 0.4948], ["C", "4c", 0.0877, 0.4812, 0.8027], ["C", "4c", 0.1079, 0.244, 0.2739], ["C", "4c", 0.097, 0.4219, 0.914], ["C", "4c", 0.1198, 0.9346, 0.1739], ["C", "4c", 0.1327, 0.6351, 0.7849], ["C", "4c", 0.1491, 0.1189, 0.2293], ["C", "4c", 0.1499, 0.1631, 0.6733], ["C", "4c", 0.1513, 0.5141, 0.0058], ["C", "4c", 0.1579, 0.889, 0.5456], ["C", "4c", 0.1875, 0.7244, 0.8766], ["C", "4c", 0.1911, 0.0259, 0.6351], ["C", "4c", 0.1972, 0.6635, 0.9874], ["C", "4c", 0.2, 0.7358, 0.5034], ["H", "4c", 0.0266, 0.7312, 0.1203], ["H", "4c", 0.046, 0.9518, 0.799], ["H", "4c", 0.055, 0.7902, 0.4249], ["H", "4c", 0.0624, 0.3038, 0.9301], ["H", "4c", 0.1307, 0.3876, 0.3181], ["H", "4c", 0.1248, 0.6867, 0.6988], ["H", "4c", 0.1515, 0.838, 0.1383], ["H", "4c", 0.1574, 0.4667, 0.0919], ["H", "4c", 0.1894, 0.5764, 0.5243], ["H", "4c", 0.1773, 0.2667, 0.7438], ["H", "4c", 0.2042, 0.1635, 0.2384], ["H", "4c", 0.1834, 0.7458, 0.4106], ["H", "4c", 0.2218, 0.8438, 0.8615], ["H", "4c", 0.2403, 0.734, 0.0584], ["H", "4c", 0.2501, 0.0257, 0.6761], ["H", "4c", 0.2585, 0.7619, 0.5401], ["As", "4c", 0.0131, 0.3706, 0.6653]], "relaxed_in": "r²SCAN+rVV10", "starting_structure": "a measured one from the Crystallography Open Database"}, "values": {"electron_mass_mₑ": 8.8, "electron_masses_by_direction_mₑ": {"along b": 5.2, "at 24° from the normal to the ab plane": 13, "at 2° from [10−1]": 14}, "electron_density_of_states_mass_mₑ": 8.3, "effective_density_of_conduction_states_at_300_K_per_cm3": 5.9e+20, "conduction_bottom_at": "zone-boundary point k = (0.5, 0.5, −0.5)", "distance_to_the_next_conduction_band_eV": 0.0, "hole_mass_mₑ": 24, "hole_masses_by_direction_mₑ": {"along b": 14, "at 15° from the normal to the bc plane": 28, "at 15° from c": "over 50"}, "hole_density_of_states_mass_mₑ": 8.1, "effective_density_of_valence_states_at_300_K_per_cm3": 5.8e+20, "valence_top_at": "Γ", "distance_to_the_next_valence_band_eV": 0.1}, "ground_state": {"method": "r²SCAN+rVV10", "program": "dft", "energy_above_hull_meV_per_atom": 178, "magnetic_order": "none"}, "notes_on_the_results": {"notes": ["Holes, whose edge lies at Γ: 13.9 mₑ along b, 28.2 at 15° from the normal to the bc plane and 56 at 15° from c, with a harmonic mean of 23.9. Their density-of-states mass, with all bands and valleys, is 8.13 mₑ. At the edge's own wavevector, the next band lies 0.18 eV lower. Among the states within 0.1 eV of the edge, that vertical distance falls to about 0.10 eV.", "The remaining notes are on the crystal's structure and ground state.", "Its volume ends 6% smaller and its cell's b ends 6% shorter than in the measured structure from which it began. The calculation leaves out thermal and zero-point expansion."], "on_the_method": {"known_error": "We have no test on crystals of molecules or on bands as narrow as its electrons' and holes', whose masses depend strongly on the functional, and whose real carriers often hop as small polarons."}}, "run_times": {"this_property": ["r²SCAN+rVV10 single point with band energies, 5 runs (72 atoms, 16 k-points): from 32 s (bands at 16 k-points) to 5.2 min (bands at 320 k-points) on 16 vCPUs (Intel Xeon), summing to 11 min.", "BoltzTraP2, band interpolation and Boltzmann transport (72 atoms, 8 bands, 184 irreducible k-points): 4 s on 4 vCPUs (AMD EPYC).", "Together these used 3.0 vCPU-hours."]}}